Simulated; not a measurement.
{"material": "Cd₀.₇₅Mg₀.₂₅Se/GaSb on GaSb(110)", "family": "junctions between semiconductors of different families", "design": {"substrate": "GaSb", "face": "110", "first": "Cd0.75Mg0.25Se", "second": "GaSb"}, "junction": "Cd₀.₇₅Mg₀.₂₅Se/GaSb on GaSb(110)", "substrate": "GaSb", "face": "110", "method": "VASP. Each layer is strained to the substrate's lattice and relaxed in r²SCAN+rVV10. Its band edges are HSE06's, plus the shift that spin–orbit coupling gives the valence edge in r²SCAN. A superlattice of the two, relaxed in r²SCAN, lines them up. An alloy's conduction edge is the centre of its lowest unfolded valley. Its valence edge comes from the centre of its cell's three top levels, split again by the standard three-band formula, with its parents' calculated splitting under this strain and the cell's own strength of spin–orbit coupling.", "check_against_measurements": {"summary": "Against 14 measured junctions between families, the barrier for holes missed by 0.38 eV on average and by up to 0.75. Ten have germanium or its tin alloy as one side, six of them from one laboratory, and all ten steps came out too large in size. Only two join a III–V to a II–VI, and both came out about 0.2 eV too small. The other two, with silicon and copper chloride, came out 0.6 eV too small, and silicon-rich layers were left out of these rules after that was seen. Ten were measured on (001), where the offset depends on the interface's make-up, and all were calculated on (110). Barriers for electrons missed by 0.34 on average, their changes were no better than predicting none, and the gaps weren't scored.", "properties": {"barrier for holes": {"bar": "missed, with values 0.38 eV off on average against a bar of 0.34, though its error in a change is 0.17 where predicting no change has 0.49", "least_change_taken_as_resolved": "0.65 eV"}}, "failed": {"barrier for electrons": "an error in a change of 0.34 eV, against a bar of 0.17 and 0.33 for predicting no change"}}, "limits": "The atoms are at rest and the interfaces abrupt. Each layer is taken as coherent and uniform, whether or not it could be grown so. This method's gaps are mostly too small, by up to about 0.3 eV in cubic III–V compounds, 0.5 in cubic II–VI ones and 0.9 in ZnO, so it can close a narrow gap that is really open. Real interfaces between families mix and dope each other, which is left out. Against the centre of the top levels in cells of 256 atoms, in r²SCAN without spin–orbit coupling, an alloy's valence edge was mostly within 0.04 eV, but up to 0.12 too low in alloys of very unlike anions, whose highest, partly localised level lay up to 0.18 above it. The small cell also mixes the valleys, so the conduction edge can lie 0.3 eV above the cell's lowest level, and is then uncertain by about 0.1.", "definition": "A barrier is the step in energy that a carrier meets in passing from the first layer into the second, as the mean of the superlattice's two interfaces. For electrons it is the second layer's conduction edge less the first's, and for holes the first layer's valence edge less the second's.", "barriers_eV": {"HSE06": {"electrons": 0.459, "holes": -1.55}, "HSE06 with spin–orbit coupling": {"electrons": 0.459, "holes": -1.675}}, "alignment_as_calculated": "of type II, with electrons in the first layer and holes in the second, whose edges lie 0.13 eV apart (within the method's error of touching), though its smaller barrier is near enough to zero for the method's error to change the type", "first_layer": {"material": "Cd0.75Mg0.25Se", "cell": "one special quasirandom structure of 32 atoms", "unstrained_a_by_Vegards_law_A": 6.07, "mean_strain_in_plane_percent": 0.64, "strain_along_growth_axis_percent": -0.68, "mean_tensile_stress_in_plane_GPa": 0.5, "mean_bond_lengths_A": {"Cd–Se": 2.653, "Mg–Se": 2.578}, "band_gap_eV": {"HSE06": 1.906, "HSE06 with spin–orbit coupling": 1.81}, "HSE06_valleys_above_conduction_edge_eV": {"Γ": [0.0], "L": [1.68, 1.69, 1.77, 1.77], "X": [2.09, 2.1, 2.1], "Δ": [2.22, 2.23, 2.21]}, "splitting_of_top_two_valence_bands_from_its_parents_under_this_strain_eV": 0.042, "small_cells_own_highest_level_above_the_valence_edge_eV": 0.003, "structure_before_relaxing": {"cell_A": [[8.639, 0.0, 0.0], [0.0, 12.218, 0.0], [0.0, 0.0, 8.551]], "symbols": ["Cd", "Se", "Cd", "Se", "Cd", "Se", "Cd", "Se", "Cd", "Se", "Cd", "Se", "Mg", "Se", "Mg", "Se", "Cd", "Se", "Cd", "Se", "Mg", "Se", "Cd", "Se", "Cd", "Se", "Cd", "Se", "Mg", "Se", "Cd", "Se"], "positions_A": [[0.0, 0.0, 1.069], [0.0, 1.527, 3.207], [2.16, 3.054, 3.207], [2.16, 4.582, 1.069], [0.0, 0.0, 5.345], [0.0, 1.527, 7.482], [2.16, 3.054, 7.482], [2.16, 4.582, 5.345], [0.0, 6.109, 1.069], [0.0, 7.636, 3.207], [2.16, 9.164, 3.207], [2.16, 10.691, 1.069], [0.0, 6.109, 5.345], [0.0, 7.636, 7.482], [2.16, 9.164, 7.482], [2.16, 10.691, 5.345], [4.32, 0.0, 1.069], [4.32, 1.527, 3.207], [6.48, 3.054, 3.207], [6.48, 4.582, 1.069], [4.32, 0.0, 5.345], [4.32, 1.527, 7.482], [6.48, 3.054, 7.482], [6.48, 4.582, 5.345], [4.32, 6.109, 1.069], [4.32, 7.636, 3.207], [6.48, 9.164, 3.207], [6.48, 10.691, 1.069], [4.32, 6.109, 5.345], [4.32, 7.636, 7.482], [6.48, 9.164, 7.482], [6.48, 10.691, 5.345]]}, "structure_after_relaxing": {"cell_A": [[8.639, 0.0, 0.0], [0.0, 12.218, 0.0], [0.0, 0.0, 8.526]], "symbols": ["Cd", "Se", "Cd", "Se", "Cd", "Se", "Cd", "Se", "Cd", "Se", "Cd", "Se", "Mg", "Se", "Mg", "Se", "Cd", "Se", "Cd", "Se", "Mg", "Se", "Cd", "Se", "Cd", "Se", "Cd", "Se", "Mg", "Se", "Cd", "Se"], "positions_A": [[0.011, -0.022, 1.06], [0.003, 1.537, 3.202], [2.174, 3.06, 3.228], [2.162, 4.582, 1.064], [0.02, -0.037, 5.331], [0.0, 1.546, 7.452], [2.172, 3.063, 7.424], [2.161, 4.687, 5.326], [0.003, 6.124, 1.054], [0.002, 7.611, 3.252], [2.163, 9.155, 3.22], [2.16, 10.635, 1.019], [0.001, 6.107, 5.34], [0.048, 7.651, 7.403], [2.159, 9.139, 7.446], [2.218, 10.691, 5.388], [4.304, -0.007, 1.066], [4.316, 1.489, 3.26], [6.464, 3.058, 3.226], [6.475, 4.592, 1.062], [4.318, -0.029, 5.343], [4.318, 1.502, 7.407], [6.466, 3.061, 7.427], [6.477, 4.69, 5.329], [4.314, 6.127, 1.052], [4.317, 7.603, 3.249], [6.476, 9.14, 3.212], [6.476, 10.678, 1.061], [4.318, 6.11, 5.341], [4.265, 7.647, 7.405], [6.475, 9.127, 7.439], [6.438, 10.734, 5.329]]}}, "second_layer": {"material": "GaSb", "cell": "four atoms", "unstrained_a_by_Vegards_law_A": 6.109, "mean_strain_in_plane_percent": 0.0, "strain_along_growth_axis_percent": 0.0, "mean_tensile_stress_in_plane_GPa": -0.1, "mean_bond_lengths_A": {"Ga–Sb": 2.645}, "band_gap_eV": {"HSE06": 0.815, "HSE06 with spin–orbit coupling": 0.593}, "HSE06_valleys_above_conduction_edge_eV": {"Γ": [-0.0], "L": [0.19, 0.19, 0.19, 0.19], "Δ": [0.55, 0.55, 0.55], "X": [0.6, 0.6, 0.6]}, "r2SCAN_splitting_of_top_two_valence_bands_eV": 0.0, "structure_before_relaxing": {"cell_A": [[4.32, 0.0, 0.0], [0.0, 6.109, 0.0], [0.0, 0.0, 4.32]], "symbols": ["Ga", "Sb", "Ga", "Sb"], "positions_A": [[0.0, 0.0, 1.08], [0.0, 1.527, 3.24], [2.16, 3.054, 3.24], [2.16, 4.582, 1.08]]}, "structure_after_relaxing": {"cell_A": [[4.32, 0.0, 0.0], [0.0, 6.109, 0.0], [0.0, 0.0, 4.32]], "symbols": ["Ga", "Sb", "Ga", "Sb"], "positions_A": [[0.0, 0.0, 1.08], [0.0, 1.527, 3.24], [2.16, 3.054, 3.24], [2.16, 4.582, 1.08]]}}, "superlattice_before_relaxing": {"cell_A": [[8.639, 0.0, 0.0], [0.0, 12.218, 0.0], [0.0, 0.0, 34.331]], "symbols": ["Cd", "Se", "Cd", "Se", "Cd", "Se", "Cd", "Se", "Cd", "Se", "Cd", "Se", "Mg", "Se", "Mg", "Se", "Cd", "Se", "Cd", "Se", "Mg", "Se", "Cd", "Se", "Cd", "Se", "Cd", "Se", "Mg", "Se", "Cd", "Se", "Cd", "Se", "Cd", "Se", "Cd", "Se", "Cd", "Se", "Cd", "Se", "Cd", "Se", "Mg", "Se", "Mg", "Se", "Cd", "Se", "Cd", "Se", "Mg", "Se", "Cd", "Se", "Cd", "Se", "Cd", "Se", "Mg", "Se", "Cd", "Se", "Ga", "Sb", "Ga", "Sb", "Ga", "Sb", "Ga", "Sb", "Ga", "Sb", "Ga", "Sb", "Ga", "Sb", "Ga", "Sb", "Ga", "Sb", "Ga", "Sb", "Ga", "Sb", "Ga", "Sb", "Ga", "Sb", "Ga", "Sb", "Ga", "Sb", "Ga", "Sb", "Ga", "Sb", "Ga", "Sb", "Ga", "Sb", "Ga", "Sb", "Ga", "Sb", "Ga", "Sb", "Ga", "Sb", "Ga", "Sb", "Ga", "Sb", "Ga", "Sb", "Ga", "Sb", "Ga", "Sb", "Ga", "Sb", "Ga", "Sb", "Ga", "Sb", "Ga", "Sb"], "positions_A": [[0.011, 12.196, 1.06], [0.003, 1.537, 3.202], [2.174, 3.06, 3.228], [2.162, 4.582, 1.064], [0.02, 12.181, 5.331], [0.0, 1.546, 7.452], [2.172, 3.063, 7.424], [2.161, 4.687, 5.326], [0.003, 6.124, 1.054], [0.002, 7.611, 3.252], [2.163, 9.155, 3.22], [2.16, 10.635, 1.019], [0.001, 6.107, 5.34], [0.048, 7.651, 7.403], [2.159, 9.139, 7.446], [2.218, 10.691, 5.388], [4.304, 12.211, 1.066], [4.316, 1.489, 3.26], [6.464, 3.058, 3.226], [6.475, 4.592, 1.062], [4.318, 12.189, 5.343], [4.318, 1.502, 7.407], [6.466, 3.061, 7.427], [6.477, 4.69, 5.329], [4.314, 6.127, 1.052], [4.317, 7.603, 3.249], [6.476, 9.14, 3.212], [6.476, 10.678, 1.061], [4.318, 6.11, 5.341], [4.265, 7.647, 7.405], [6.475, 9.127, 7.439], [6.438, 10.734, 5.329], [0.011, 12.196, 9.586], [0.003, 1.537, 11.728], [2.174, 3.06, 11.754], [2.162, 4.582, 9.59], [0.02, 12.181, 13.857], [0.0, 1.546, 15.978], [2.172, 3.063, 15.95], [2.161, 4.687, 13.852], [0.003, 6.124, 9.58], [0.002, 7.611, 11.778], [2.163, 9.155, 11.746], [2.16, 10.635, 9.545], [0.001, 6.107, 13.866], [0.048, 7.651, 15.929], [2.159, 9.139, 15.972], [2.218, 10.691, 13.914], [4.304, 12.211, 9.592], [4.316, 1.489, 11.786], [6.464, 3.058, 11.752], [6.475, 4.592, 9.588], [4.318, 12.189, 13.869], [4.318, 1.502, 15.933], [6.466, 3.061, 15.954], [6.477, 4.69, 13.855], [4.314, 6.127, 9.578], [4.317, 7.603, 11.775], [6.476, 9.14, 11.738], [6.476, 10.678, 9.587], [4.318, 6.11, 13.867], [4.265, 7.647, 15.931], [6.475, 9.127, 15.965], [6.438, 10.734, 13.855], [0.0, -0.0, 18.132], [0.0, 1.527, 20.292], [2.16, 3.054, 20.292], [2.16, 4.582, 18.132], [0.0, -0.0, 22.452], [0.0, 1.527, 24.612], [2.16, 3.054, 24.612], [2.16, 4.582, 22.452], [0.0, -0.0, 26.771], [0.0, 1.527, 28.931], [2.16, 3.054, 28.931], [2.16, 4.582, 26.771], [0.0, -0.0, 31.091], [0.0, 1.527, 33.251], [2.16, 3.054, 33.251], [2.16, 4.582, 31.091], [0.0, 6.109, 18.132], [0.0, 7.636, 20.292], [2.16, 9.164, 20.292], [2.16, 10.691, 18.132], [0.0, 6.109, 22.452], [0.0, 7.636, 24.612], [2.16, 9.164, 24.612], [2.16, 10.691, 22.452], [0.0, 6.109, 26.771], [0.0, 7.636, 28.931], [2.16, 9.164, 28.931], [2.16, 10.691, 26.771], [0.0, 6.109, 31.091], [0.0, 7.636, 33.251], [2.16, 9.164, 33.251], [2.16, 10.691, 31.091], [4.32, -0.0, 18.132], [4.32, 1.527, 20.292], [6.48, 3.054, 20.292], [6.48, 4.582, 18.132], [4.32, -0.0, 22.452], [4.32, 1.527, 24.612], [6.48, 3.054, 24.612], [6.48, 4.582, 22.452], [4.32, -0.0, 26.771], [4.32, 1.527, 28.931], [6.48, 3.054, 28.931], [6.48, 4.582, 26.771], [4.32, -0.0, 31.091], [4.32, 1.527, 33.251], [6.48, 3.054, 33.251], [6.48, 4.582, 31.091], [4.32, 6.109, 18.132], [4.32, 7.636, 20.292], [6.48, 9.164, 20.292], [6.48, 10.691, 18.132], [4.32, 6.109, 22.452], [4.32, 7.636, 24.612], [6.48, 9.164, 24.612], [6.48, 10.691, 22.452], [4.32, 6.109, 26.771], [4.32, 7.636, 28.931], [6.48, 9.164, 28.931], [6.48, 10.691, 26.771], [4.32, 6.109, 31.091], [4.32, 7.636, 33.251], [6.48, 9.164, 33.251], [6.48, 10.691, 31.091]]}, "superlattice_after_relaxing": {"cell_A": [[8.639, 0.0, 0.0], [0.0, 12.218, 0.0], [0.0, 0.0, 34.331]], "symbols": ["Cd", "Se", "Cd", "Se", "Cd", "Se", "Cd", "Se", "Cd", "Se", "Cd", "Se", "Mg", "Se", "Mg", "Se", "Cd", "Se", "Cd", "Se", "Mg", "Se", "Cd", "Se", "Cd", "Se", "Cd", "Se", "Mg", "Se", "Cd", "Se", "Cd", "Se", "Cd", "Se", "Cd", "Se", "Cd", "Se", "Cd", "Se", "Cd", "Se", "Mg", "Se", "Mg", "Se", "Cd", "Se", "Cd", "Se", "Mg", "Se", "Cd", "Se", "Cd", "Se", "Cd", "Se", "Mg", "Se", "Cd", "Se", "Ga", "Sb", "Ga", "Sb", "Ga", "Sb", "Ga", "Sb", "Ga", "Sb", "Ga", "Sb", "Ga", "Sb", "Ga", "Sb", "Ga", "Sb", "Ga", "Sb", "Ga", "Sb", "Ga", "Sb", "Ga", "Sb", "Ga", "Sb", "Ga", "Sb", "Ga", "Sb", "Ga", "Sb", "Ga", "Sb", "Ga", "Sb", "Ga", "Sb", "Ga", "Sb", "Ga", "Sb", "Ga", "Sb", "Ga", "Sb", "Ga", "Sb", "Ga", "Sb", "Ga", "Sb", "Ga", "Sb", "Ga", "Sb", "Ga", "Sb", "Ga", "Sb", "Ga", "Sb"], "positions_A": [[0.002, 12.123, 1.012], [0.005, 1.347, 3.249], [2.173, 2.863, 3.203], [2.162, 4.426, 1.028], [0.017, 11.983, 5.37], [0.001, 1.357, 7.483], [2.173, 2.875, 7.41], [2.161, 4.496, 5.306], [0.001, 6.022, 1.031], [0.003, 7.413, 3.303], [2.168, 8.939, 3.216], [2.163, 10.527, 1.054], [0.004, 5.91, 5.378], [0.051, 7.464, 7.426], [2.161, 8.951, 7.437], [2.218, 10.496, 5.379], [4.319, 12.137, 1.039], [4.318, 1.311, 3.316], [6.47, 2.86, 3.217], [6.48, 4.421, 1.037], [4.309, 12.0, 5.37], [4.319, 1.31, 7.429], [6.467, 2.874, 7.415], [6.479, 4.505, 5.316], [4.323, 6.019, 1.017], [4.321, 7.396, 3.293], [6.476, 8.932, 3.184], [6.478, 10.532, 1.037], [4.316, 5.909, 5.375], [4.262, 7.453, 7.427], [6.473, 8.941, 7.413], [6.428, 10.544, 5.297], [0.009, 12.008, 9.621], [0.005, 1.338, 11.773], [2.171, 2.87, 11.737], [2.162, 4.394, 9.579], [0.006, 11.981, 13.909], [0.001, 1.393, 16.028], [2.177, 2.969, 16.023], [2.16, 4.497, 13.832], [0.005, 5.942, 9.608], [0.002, 7.417, 11.818], [2.165, 8.959, 11.715], [2.161, 10.446, 9.529], [-0.004, 5.89, 13.887], [0.029, 7.474, 15.965], [2.161, 8.959, 15.919], [2.218, 10.505, 13.876], [4.308, 12.021, 9.617], [4.315, 1.3, 11.814], [6.468, 2.864, 11.731], [6.477, 4.405, 9.577], [4.314, 12.002, 13.889], [4.318, 1.343, 15.968], [6.461, 2.964, 16.025], [6.478, 4.491, 13.83], [4.314, 5.941, 9.608], [4.318, 7.405, 11.818], [6.475, 8.947, 11.721], [6.477, 10.483, 9.572], [4.322, 5.891, 13.894], [4.285, 7.464, 15.979], [6.472, 9.051, 16.039], [6.423, 10.544, 13.83], [0.026, 0.099, 18.155], [0.001, 1.718, 20.257], [2.159, 3.248, 20.325], [2.161, 4.723, 18.154], [-0.001, 0.191, 22.423], [-0.0, 1.717, 24.587], [2.16, 3.241, 24.631], [2.16, 4.77, 22.476], [0.0, 0.185, 26.741], [0.0, 1.719, 28.896], [2.16, 3.246, 28.951], [2.16, 4.771, 26.786], [0.001, 0.207, 31.055], [0.001, 1.676, 33.228], [2.162, 3.175, 33.214], [2.161, 4.786, 31.11], [0.004, 6.232, 18.143], [0.004, 7.839, 20.255], [2.157, 9.386, 20.287], [2.157, 10.776, 18.059], [-0.001, 6.295, 22.415], [-0.001, 7.823, 24.581], [2.159, 9.351, 24.617], [2.159, 10.883, 22.46], [0.0, 6.296, 26.741], [0.0, 7.828, 28.899], [2.16, 9.355, 28.951], [2.16, 10.877, 26.78], [0.001, 6.317, 31.061], [0.0, 7.787, 33.239], [2.16, 9.288, 33.227], [2.16, 10.894, 31.115], [4.295, 0.095, 18.136], [4.317, 1.717, 20.242], [6.478, 3.25, 20.309], [6.475, 4.737, 18.141], [4.32, 0.19, 22.414], [4.319, 1.715, 24.583], [6.478, 3.241, 24.628], [6.478, 4.766, 22.468], [4.319, 0.185, 26.74], [4.32, 1.718, 28.899], [6.479, 3.246, 28.952], [6.479, 4.771, 26.784], [4.32, 0.206, 31.06], [4.321, 1.673, 33.238], [6.48, 3.175, 33.219], [6.48, 4.786, 31.113], [4.312, 6.235, 18.161], [4.314, 7.846, 20.264], [6.481, 9.366, 20.317], [6.482, 10.838, 18.144], [4.32, 6.296, 22.418], [4.32, 7.824, 24.584], [6.479, 9.35, 24.627], [6.48, 10.881, 22.474], [4.319, 6.297, 26.742], [4.32, 7.828, 28.898], [6.48, 9.354, 28.951], [6.48, 10.878, 26.784], [4.32, 6.318, 31.059], [4.321, 7.789, 33.234], [6.481, 9.289, 33.216], [6.481, 10.895, 31.109]]}, "run_times": ["r²SCAN+rVV10 relaxation of a strained layer in VASP, 2 runs (4 to 32 atoms): 118 to 3,188 s each on 16 vCPUs (AMD EPYC).", "r²SCAN and HSE06 levels of a strained layer in VASP, 2 runs (4 to 32 atoms): 167 to 1,625 s each on 16 vCPUs (Intel Xeon).", "r²SCAN levels of a strained layer, without and with spin–orbit coupling, in VASP, 2 runs (4 to 32 atoms): 142 to 814 s each on 16 vCPUs (AMD EPYC).", "r²SCAN relaxation of the superlattice in VASP, 2 runs (128 atoms): 6,309 to 8,696 s each on 60 vCPUs (Intel Xeon)."]}